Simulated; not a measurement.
{"formula": "Lu2Ge2O7", "space_group": "C2/m", "property": "electronic permittivity and Born charges", "method": {"name": "HSE06 perturbation theory, with the ions held, on the structure from r²SCAN", "program": "dft", "known_error": "In our tests of HSE06 on 19 crystals without moments, the electronic permittivity was typically 2% from the measured one, and at worst 35% too low."}, "notes": ["The indices and the reflectance, at normal incidence, hold well below the gap and above the vibrations, and the polarisability is by Clausius and Mossotti's relation. A single permittivity is a mean over directions, and the single index and the reflectance follow from the mean electronic permittivity. The principal indices are listed lowest first, and the birefringence is their spread.", "Tensors have x along a and y in the plane of a and b, and a Born tensor is that of the atom at its site's listed position, with a row for each direction of the field. An element's sites are numbered in the structure's order.", "The structure's stability wasn't tested in HSE06.", "The remaining notes are on the crystal's structure and ground state.", "The gap in r²SCAN is typically 20 to 30% too narrow, by our tests."], "structure": {"cell": {"a": 6.862, "b": 8.99, "c": 4.953, "beta": 102.37}, "sites": [["Lu", "4g", 0, 0.3071, 0], ["Ge", "4i", 0.231, 0, 0.4084], ["O", "2c", 0, 0, 0.5], ["O", "4i", 0.4023, 0, 0.7252], ["O", "8j", 0.2398, 0.1606, 0.211]], "relaxed_in": "r²SCAN", "starting_structure": "a calculated one from the Alexandria database"}, "values": {"electronic_permittivity": 3.17, "refractive_index": 1.78, "principal_refractive_indices": [1.763, 1.779, 1.8], "birefringence": 0.037, "reflectance_below_the_gap": 0.079, "electronic_polarisability_Å3_per_formula_unit": 15.0, "electronic_permittivity_tensor": [[3.24, 0, 0.02], [0, 3.16, 0], [0.02, 0, 3.11]], "born_charges_e": [{"site": "Lu", "mean": 3.66, "tensor": [[3.89, 0, 0.11], [0, 3.76, 0], [0.15, 0, 3.34]]}, {"site": "Ge", "mean": 3.58, "tensor": [[3.88, 0, -0.11], [0, 3.27, 0], [-0.14, 0, 3.59]]}, {"site": "O1", "mean": -2.04, "tensor": [[-3.46, 0, 0.62], [0, -1.23, 0], [0.6, 0, -1.44]]}, {"site": "O2", "mean": -2.12, "tensor": [[-1.73, 0, -0.6], [0, -2.05, 0], [-0.46, 0, -2.57]]}, {"site": "O3", "mean": -2.05, "tensor": [[-2.15, 0.14, 0.14], [0.27, -2.18, 0.75], [0.07, 0.7, -1.82]]}]}, "ground_state": {"method": "r²SCAN", "program": "dft", "energy_above_hull_meV_per_atom": 28, "magnetic_order": "none"}, "notes_on_the_results": {"notes": ["The remaining notes are on the crystal's structure and ground state.", "The crystal lies 28 meV per atom above another structure of this formula, one built by analogy with a form of Ho₂Ge₂O₇, in space group Fd-3m.", "Another structure of this formula, a measured one (COD 1563634) in space group P4_12_12, lies 9 meV per atom below the crystal."]}, "run_times": {"this_property": ["HSE06 single point (11 atoms, 24 k-points): 14 s on 16 vCPUs (AMD EPYC).", "HSE06 DFPT permittivity and Born charges with their ground state, 2 runs (11 atoms): 5.2 min (24 k-points) and 9.2 min (75 k-points) on 16 vCPUs (AMD EPYC).", "Together these used 3.9 vCPU-hours."]}}